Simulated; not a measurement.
{"formula": "AgVCl5", "space_group": "C2/c", "property": "Bader charges", "method": {"name": "r²SCAN+U+rVV10 (U = 1 eV on V), with Bader's analysis of the density", "program": "our DFT code", "known_error": "In our tests on over 100 crystals, our DFT code's and VASP's mean charges of an element differed by 0.01 e in the median, and by about 0.3 e at most, in perchlorates, where our DFT code's match a calculation with all the electrons."}, "notes": ["Sites are numbered by element in the order of the structure's list, and are given only where an element's atoms differ by 0.05 e or more.", "A Bader charge is not an oxidation state: in a salt it's usually smaller, and in an alloy it also counts how the atoms share the space.", "Our own script averages the atoms' charges, and gives any maximum of the density on a bond between two like atoms of a non-metal or metalloid to those atoms.", "The remaining notes are on the crystal's structure and ground state.", "In our tests on five chlorides and bromides, the gap in r²SCAN with a U was up to 1.5 eV too narrow.", "r²SCAN+U+rVV10 can choose the wrong magnetic order, or give one to a crystal that really has none.", "A U can give moments to a compound with one d electron that really has none, as it does the metal SrVO₃, and VO₂, whose ions really pair."], "caution": "The crystal's structure or ground state is in some doubt; see the notes after the results.", "structure": {"cell": {"a": 9.352, "b": 16.455, "c": 6.088, "beta": 120.06}, "sites": [["Ag", "4a", 0, 0, 0], ["V", "4e", 0, 0.3554, 0.25], ["Cl", "4e", 0, 0.8893, 0.25], ["Cl", "8f", 0.1335, 0.2823, 0.126], ["Cl", "8f", 0.1792, 0.432, 0.5491]], "relaxed_in": "r²SCAN+U+rVV10 (U = 1 eV on V)", "starting_structure": "a calculated one from the Alexandria database"}, "values": {"mean_charges_e": {"Ag": 0.55, "V": 1.86, "Cl": -0.48}, "charges_of_unlike_sites_e": {"Cl1": -0.5, "Cl2": -0.45, "Cl3": -0.51}, "mean_basin_volumes_Å3": {"Ag": 22.1, "V": 9.8, "Cl": 33.0}}, "ground_state": {"method": "r²SCAN+U+rVV10", "program": "our DFT code", "energy_above_hull_meV_per_atom": 97, "magnetic_order": "ferromagnetic", "kind_of_order_is_decided_in_this_method": false}, "notes_on_the_results": {"notes": ["The basins leave out 3% of the cell, where the density is under 0.001 electrons per bohr³.", "The remaining notes are on the crystal's structure and ground state.", "The crystal's relaxation moved far from the starting structure.", "The magnetic order is undecided, since the lowest states are too close to rank with confidence.", "The gap depends on the order: in r²SCAN+U+rVV10 and on the same k-points, another state, with opposed spins and no net moment, has a gap that is 0.09 eV wider."]}, "run_times": {"this_property": ["Our DFT code, r²SCAN+U+rVV10 single point with Bader charges (14 atoms, 90 k-points, spin-polarised): 58 s on 16 vCPUs (Intel Xeon)."]}}